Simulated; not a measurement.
{"formula": "Be4B", "space_group": "P4/nmm", "property": "relaxed structure and ground state", "method": {"name": "vdW-DF2", "program": "VASP 6.6.1", "in_general": "The crystal is relaxed with density functional theory in VASP, a plane-wave PAW code, using vdW-DF2, a nonlocal van der Waals functional, with spin. DFT starts from a learned potential's guess (PET-MAD or PET-OMat) where that lies near the starting structure, and from the starting structure too where the guess goes far. A few collinear magnetic orders are tried wherever a moment survives, and the relaxation keeps the starting symmetry unless such an order lowers it. All this is at 0 K, for perfectly ordered crystals, without zero-point energy, spin–orbit coupling or a Hubbard U. VASP gives the energies, forces and stresses, and our own optimiser moves the atoms and the cell, with the stress corrected for the finite cutoff."}, "values": {"volume_Å3_per_atom": 7.81, "density_g_per_cm3": 1.99, "formation_energy_eV_per_atom": -0.031, "band_gap_eV": 0.0, "magnetic_order": "none"}, "structure": {"origin_choice": 2, "cell": {"a": 3.346, "c": 6.971}, "sites": [["Be", "2a", 0.75, 0.25, 0], ["Be", "2c", 0.25, 0.25, 0.4809], ["Be", "4f", 0.75, 0.25, 0.3065], ["B", "2c", 0.25, 0.25, 0.1691]], "relaxed_in": "vdW-DF2", "starting_structure": "a measured one from the Crystallography Open Database", "before_relaxation": {"space_group": "P4/nmm", "origin_choice": 2, "cell": {"a": 3.369, "c": 7.05}, "sites": [["Be", "2a", 0.75, 0.25, 0], ["Be", "2c", 0.25, 0.25, 0.481], ["Be", "4f", 0.75, 0.25, 0.304], ["B", "2c", 0.25, 0.25, 0.169]]}}, "measured": ["Measured at an unlisted temperature: a = 3.369 Å and c = 7.050 Å (Becher and Schäfer, Zeitschrift für anorganische und allgemeine Chemie, 1962; COD 1511458). The relaxed volume is 2.5% smaller. In the measured cell, the relaxed fractional coordinates put every atom within 0.02 Å of its measured place."], "notes_on_the_results": {"notes": ["Relaxed Be₄B: space group P4/nmm, 10 atoms in the primitive cell, 7.81 Å³ per atom, 1.99 g/cm³", "Neighbours: Be1 has 4 B at 2.05 Å and 6 Be (2 at 2.14 and 4 at 2.37 Å) [BeB₄ tetrahedron]. Be2 has 12 Be (4 at 2.07, 4 at 2.24 and 4 at 2.38 Å) and 1 B at 2.17 Å. Be3 has 2 B at 1.93 Å and 9 Be at 2.07 to 2.37 Å. B has 9 Be (4 at 1.93, 4 at 2.05 and 1 at 2.17 Å).", "Formation energy: −0.031 eV per atom, from hcp Be (space group P6_3/mmc) and α-rhombohedral B (space group R-3m).", "Magnetism: no moments survive from a start with parallel spins.", "Band gap (vdW-DF2): none, so it is a metal. The density of states at the Fermi level, averaged over about 0.1 eV, is 0.09 per eV per atom."]}, "run_times": {"this_calculation": ["VASP, vdW-DF2 single point, 2 runs (10 atoms): 14 s (64 k-points, spin-polarised, light settings) and 30 s (576 k-points) on 16 vCPUs (AMD EPYC).", "The learned potential PET-OMat, finite-difference Hessian to precondition DFT's relaxation, 2 runs (10 atoms): 11 to 12 s each on 4 vCPUs (AMD EPYC).", "VASP, vdW-DF2 relaxation, 2 runs (10 atoms): 89 s (576 k-points, 3 steps) and 3.1 min (216 k-points, 4 steps) on 16 vCPUs (AMD EPYC).", "VASP, vdW-DF2 single point with band energies (10 atoms, 576 k-points, bands at 148 k-points): 48 s on 16 vCPUs (AMD EPYC).", "Together these used 99 vCPU-minutes."]}}